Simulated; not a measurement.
{"formula": "La5Sb3", "space_group": "P6_3/mcm", "property": "surface energy and work function", "of": {"face": "(1 0 -1 1)", "termination": "half a plane of La, with Sb at 0.66 Å, La at 0.84 Å, LaSb at 1.27 Å, La at 1.70 Å, Sb at 1.87 Å, 2 La at 2.56 Å and Sb at 3.25 Å beneath it as cut"}, "method": {"name": "r²SCAN+rVV10 on a slab", "program": "dft", "known_error": "In our r²SCAN tests on four faces of Fe and Ni, work functions were 0.25 to 1.0 eV too low, and Fe's mean surface energy matched measurement; other magnets' are untested."}, "notes": ["The slab was started in the crystal's magnetic order, and no other was tried at the face.", "The surface stress is rough: in our test on one face of a metal, it went from 0.8 to 1.9 N/m with the mesh and the thickness.", "The cut leaves half of one plane on each side, and a face that ends in a whole plane can have very different values.", "The cut breaks 15.8 La–Sb (3.22 to 3.53 Å) and 13.8 La–La (3.32 to 4.11 Å) bonds per nm², for the two new faces together.", "The slab is bare and stoichiometric. A learned potential (PET-OMat) chose its cut and starting positions, from which r²SCAN+rVV10 relaxed it. A reconstruction may have been missed, and no other thickness was tried.", "The values leave out spin–orbit coupling."], "caution": "The crystal's structure or ground state is in some doubt; see the notes after the results.", "structure": {"cell": {"a": 9.542, "c": 6.631}, "sites": [["La", "4d", "1/3", "2/3", 0], ["La", "6g", 0.2549, 0, 0.25], ["Sb", "6g", 0.6167, 0, 0.25]], "relaxed_in": "r²SCAN+rVV10", "starting_structure": "a calculated one from the Materials Project", "slab": {"atoms": 32, "thickness_A": 10.3, "surface_cell": {"a": 9.54, "b": 11.62, "gamma": 65.8}}}, "values": {"surface_energy_J_per_m2": 1.01, "work_function_eV": 2.88, "tensile_surface_stress_averaged_over_directions_N_per_m": 0.8, "outer_atoms_move_out_from_slab_middle_A": {"La": -0.31}}, "ground_state": {"method": "r²SCAN+rVV10", "program": "dft", "energy_above_hull_meV_per_atom": 12, "magnetic_order": "ferromagnetic", "kind_of_order_is_decided_in_this_method": false}, "notes_on_the_results": {"notes": ["The remaining notes are on the crystal's structure and ground state.", "Learned potentials relaxed some other structures of this formula and put them higher, and DFT didn't calculate them, so one may still be lower.", "The magnetic order is undecided, since the lowest states are too close to rank with confidence. DFT often gives a metal weak moments that the real one lacks, so this one's may not be real."]}, "run_times": {"this_property": ["The learned potential PET-OMat, first guess at the structure, which DFT may not use (16 atoms): 10 s on 4 vCPUs (AMD EPYC).", "The learned potential PET-OMat, screening and relaxations of candidate slabs, 3 runs (at most 96 atoms): from 53 s (1 face) to 2.0 min (11 faces) on 16 vCPUs, summing to 3.8 min.", "r²SCAN+rVV10 relaxation in a fixed cell, 5 runs (32 atoms, spin-polarised, cell with vacuum): from 1.8 min (16 k-points, 5 steps) to 5.8 min (24 k-points, 6 steps) on 16 vCPUs (AMD EPYC), summing to 17 min.", "r²SCAN+rVV10 single point, 7 runs (spin-polarised): from 61 s (16 atoms, 360 k-points) to 7.7 min (32 atoms, 36 k-points, cell with vacuum) on 16 vCPUs (AMD EPYC), summing to 27 min.", "r²SCAN+rVV10 single point (32 atoms, 54 k-points, spin-polarised, cell with vacuum): 11 s on one H100 GPU.", "Together these used 13 vCPU-hours and 11 s of an H100.", "These runs were for 5 cuts of its faces together."]}}